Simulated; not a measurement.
{"formula": "NaBH4", "space_group": "P4_2/nmc", "property": "Pockels effect", "method": {"name": "the symmetry of the structure as r²SCAN relaxed it, within 0.03 Å", "program": "dft", "known_error": "It is exact for that structure, but the relaxation can lose a weak distortion, and can't find one that the starting structure's symmetry forbids."}, "notes": ["The remaining notes are on the crystal's structure and ground state.", "The gap in r²SCAN is typically 20 to 30% too narrow, by our tests."], "caution": "The crystal's structure or ground state is in some doubt; see the notes after the results.", "structure": {"origin_choice": 2, "cell": {"a": 4.294, "c": 5.803}, "sites": [["Na", "2a", 0.75, 0.25, 0.75], ["B", "2b", 0.75, 0.25, 0.25], ["H", "8g", 0.25, 0.5175, 0.6295]], "relaxed_in": "r²SCAN", "starting_structure": "a calculated one from the Materials Project"}, "values": {"largest_r_pm_per_V": 0.0, "largest_n3r_pm_per_V": 0.0, "largest_n3r_over_the_permittivity_along_the_field_pm_per_V": 0.0}, "ground_state": {"method": "r²SCAN", "program": "dft", "energy_above_hull_meV_per_atom": 0, "magnetic_order": "none"}, "notes_on_the_results": {"notes": ["It is zero, since the crystal has an inversion centre.", "The remaining notes are on the crystal's structure and ground state.", "The crystal's relaxation began in space group P-42_1c with 12 atoms in the primitive cell, and ended within 0.03 Å of the higher symmetry of space group P4_2/nmc."]}}